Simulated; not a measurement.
{"formula": "HfZrO4", "space_group": "P-1", "property": "a dopant's or impurity's charge states, levels and formation energy", "of": {"defect": "interstitial Ti"}, "series": ["Guests between the atoms in HfZrO4 (P-1)", "Ti between the atoms in different crystals"], "results": {"r²SCAN": {"method": {"name": "r²SCAN supercell at one k-point, searched from several starting structures in PBEsol, corrected for its size, and set against HSE06's band edges, with the energies of the states that are stable or nearly so from a larger supercell of 144 atoms", "program": "VASP 6.6.1 for the supercells and the alignment of the band edges, and our DFT code for the host's permittivities, gap in HSE06 and competing phases, with our own scripts for the search, the relaxations and the size correction", "known_error": "As it's run here, against 10 measured levels of interstitials (all in Si or Ge), this method was 0.08 eV off on average, or 7% of the gap (18% at worst), where guessing mid-gap is 27% off. Any that it didn't find in the gap (2) count as at its edge. That passed our mark. The tests of the method as it's run here weren't blind: the calculation, and our rules for which values count, were refined after results on those cases had been seen, though nothing was fitted to them. Formation energies were checked only for 8 interstitial 3d metals in Si, and were 0.43 eV (16%) from measured ones on average, and mostly too low.", "formation_energies": "They are VASP's, all lowered by 0.20 eV, which is our DFT code's difference from it on single points at a charge of +3, each with its own elements. That is because VASP's PAW files here are lighter. At a charge of −2 the shifted energy still lies about 0.19 eV below our DFT code's."}, "values": {"host_band_gap_in_HSE06_eV": 5.38, "stable_charges": [4, 3, 2, 1, 0, -1, -2], "transition_levels": [{"charges": "+4/+3", "above_valence_band_eV": 2.43, "below_conduction_band_eV": 2.95}, {"charges": "+3/+2", "above_valence_band_eV": 3.06, "below_conduction_band_eV": 2.32}, {"charges": "+2/+1", "above_valence_band_eV": 3.94, "below_conduction_band_eV": 1.43}, {"charges": "+1/0", "above_valence_band_eV": 4.58, "below_conduction_band_eV": 0.79}, {"charges": "0/-1", "above_valence_band_eV": 4.7, "below_conduction_band_eV": 0.68}, {"charges": "-1/-2", "above_valence_band_eV": 5.13, "below_conduction_band_eV": 0.25}], "formation_energy_with_fermi_level_at_valence_band_top_eV": {"+4": -10.65, "+3": -8.22, "+2": -5.16, "+1": -1.21, "0": 3.37, "-1": 8.07, "-2": 13.21}, "formation_energy_with_fermi_level_in_mid_gap_eV": -0.15, "growth_for_these_energies": {"favours_the_defect": "most", "chemical_potentials_from_elements_at_0_K_eV": {"Ti": -0.28}, "in_equilibrium_with": ["solid Ti₂O from the Materials Project", "solid ZrO (structure by analogy)", "solid ZrO₂ from the Materials Project"]}, "unpaired_electrons": {"+4": 0, "+3": 1, "+2": 0, "+1": 1, "0": null, "-1": 1, "-2": 0}}, "bader_charges": {"method": "Bader's partition of r²SCAN's density in our DFT code, on VASP's structures and spins, in units of e. They are usually much smaller than formal charges.", "by_the_cell's_charge": {"+4": {"guest": 2.2, "nearest_neighbours": [{"element": "O", "count": 5, "mean_charge": -1.28, "in_the_perfect_crystal": -1.34}]}, "+3": {"guest": 1.94, "nearest_neighbours": [{"element": "O", "count": 5, "mean_charge": -1.33, "in_the_perfect_crystal": -1.34}]}, "+2": {"guest": 1.7, "nearest_neighbours": [{"element": "O", "count": 4, "mean_charge": -1.34, "in_the_perfect_crystal": -1.33}]}, "+1": {"guest": 1.43, "nearest_neighbours": [{"element": "O", "count": 5, "mean_charge": -1.37, "in_the_perfect_crystal": -1.34}]}, "0": {"guest": 1.33, "nearest_neighbours": [{"element": "O", "count": 5, "mean_charge": -1.37, "in_the_perfect_crystal": -1.34}]}, "−1": {"guest": 1.17, "nearest_neighbours": [{"element": "O", "count": 5, "mean_charge": -1.37, "in_the_perfect_crystal": -1.34}]}, "−2": {"guest": 1.12, "nearest_neighbours": [{"element": "Zr", "count": 1, "mean_charge": 2.22, "in_the_perfect_crystal": 2.69}, {"element": "O", "count": 5, "mean_charge": -1.38, "in_the_perfect_crystal": -1.34}]}}}, "second_code": {"method": "Our DFT code repeated the stable states in r²SCAN as single points on VASP's structures and spins, with its own PAW files and its own energies of the elements. It then searched each for a lower electronic state, with the spin free and the atoms held. The structures, the band edges, any change in a larger supercell and any hydrogen-like estimate are taken from the first calculation, so those aren't checked.", "levels_above_valence_band": {"(+4/+3)": {"VASP_eV": 2.43, "dft_eV": 2.5, "difference_as_percent_of_the_gap": 1.4}, "(+3/+2)": {"VASP_eV": 3.06, "dft_eV": 3.12, "difference_as_percent_of_the_gap": 1.0}, "(+2/+1)": {"VASP_eV": 3.94, "dft_eV": 3.97, "difference_as_percent_of_the_gap": 0.5}, "(+1/0)": {"VASP_eV": 4.58, "dft_eV": 4.64, "difference_as_percent_of_the_gap": 1.0}, "(0/−1)": {"VASP_eV": 4.7, "dft_eV": 4.74, "difference_as_percent_of_the_gap": 0.6}, "(−1/−2)": {"VASP_eV": 5.13, "dft_eV": 5.16, "difference_as_percent_of_the_gap": 0.5}}, "formation_energy_from_the_elements_in_mid_gap": {"dft_eV": -0.43, "difference_as_percent": -88.7}, "search_by_charge": {"+4": "It found no state more than 0.05 eV lower.", "+3": "It found no state more than 0.05 eV lower.", "+2": "It found no state more than 0.05 eV lower.", "+1": "It found no state more than 0.05 eV lower.", "0": "It found no state more than 0.05 eV lower.", "−1": "It found no state more than 0.05 eV lower.", "−2": "It found no state more than 0.05 eV lower."}}, "g0w0": {"method": "Our DFT code ran G₀W₀ from r²SCAN, without spin–orbit coupling, on the host's own cell, with a k-mesh of 3×3×3, and on the defect's closed shells, with the supercell's 72 sites and one k-point. A closed shell's quasiparticle gives the level with the atoms held, and our own code corrects that for the cell's size, taking its charge as a point. VASP's energy of the relaxation that follows is added where an electron leaves, and subtracted where one arrives. A level that takes several electrons at once is the mean of its steps. These levels weren't converged in the cell's size or checked against measurements, and a d or f level can depend strongly on the functional from which G₀W₀ starts.", "host's_gap_eV": 5.74, "levels": {"(+4/+3)": {"r²SCAN's_level_as_percent_of_HSE06's_gap": 45, "G₀W₀'s_level_above_its_valence_band_eV": 2.51, "as_percent_of_its_gap": 44, "steps": [{"from_charge": 4, "to_charge": 3, "G₀W₀'s_level_with_the_atoms_held_eV": 3.62, "r²SCAN's_relaxation_energy_eV": 1.15, "change_in_a_larger_supercell_eV": 0.04}]}, "(+3/+2)": {"r²SCAN's_level_as_percent_of_HSE06's_gap": 57, "G₀W₀'s_level_above_its_valence_band_eV": 3.19, "as_percent_of_its_gap": 56, "steps": [{"from_charge": 2, "to_charge": 3, "G₀W₀'s_level_with_the_atoms_held_eV": 2.28, "r²SCAN's_relaxation_energy_eV": 0.9, "change_in_a_larger_supercell_eV": 0.01}]}, "(+2/+1)": {"r²SCAN's_level_as_percent_of_HSE06's_gap": 73, "G₀W₀'s_level_above_its_valence_band_eV": 4.13, "as_percent_of_its_gap": 72, "steps": [{"from_charge": 2, "to_charge": 1, "G₀W₀'s_level_with_the_atoms_held_eV": 4.87, "r²SCAN's_relaxation_energy_eV": 0.72, "change_in_a_larger_supercell_eV": -0.03}]}, "(−1/−2)": {"r²SCAN's_level_as_percent_of_HSE06's_gap": 95, "G₀W₀'s_level_above_its_valence_band_eV": 5.39, "as_percent_of_its_gap": 94, "steps": [{"from_charge": -2, "to_charge": -1, "G₀W₀'s_level_with_the_atoms_held_eV": 4.85, "r²SCAN's_relaxation_energy_eV": 0.51, "change_in_a_larger_supercell_eV": 0.03}]}}}}, "HSE06": {"method": {"name": "HSE06 supercell at one k-point, with the atoms relaxed from where r²SCAN left them after a search in PBEsol, and corrected for its size, with r²SCAN's changes of energy in a larger supercell of 144 atoms", "program": "Our DFT code, after the semilocal runs in VASP 6.6.1, with our own scripts for the search, the relaxations and the size correction", "known_error": "As it's run here, against 9 measured levels of interstitials (all in Si or Ge), this method was 0.13 eV off on average, or 12% of the gap (28% at worst), where guessing mid-gap is 26% off. Any that it didn't find in the gap (2) count as at its edge. That missed our pass mark, since it lacked over a fifth of the levels. It gave no value for 1 more. The tests of the method as it's run here weren't blind: the calculation, and our rules for which values count, were refined after results on those cases had been seen, though nothing was fitted to them."}, "values": {"host_band_gap_eV": 5.45, "stable_charges": [4, 3, 2, 1, 0, -1, -2], "transition_levels": [{"charges": "+4/+3", "above_valence_band_eV": 2.35, "below_conduction_band_eV": 3.1}, {"charges": "+3/+2", "above_valence_band_eV": 3.18, "below_conduction_band_eV": 2.27}, {"charges": "+2/+1", "above_valence_band_eV": 4.08, "below_conduction_band_eV": 1.37}, {"charges": "+1/0", "above_valence_band_eV": 4.82, "below_conduction_band_eV": 0.63}, {"charges": "0/-1", "above_valence_band_eV": 4.87, "below_conduction_band_eV": 0.57}, {"charges": "-1/-2", "above_valence_band_eV": 5.32, "below_conduction_band_eV": 0.13}], "capture_of_a_carrier": {"charge_before": 4, "captures": "electron", "zero_phonon_line_eV": 3.1, "relaxation_energy_eV": 1.31, "mean_phonon_energy_meV": 70, "huang_rhys_factor": 18.6, "classical_barrier_to_nonradiative_capture_eV": 0.61, "emission_peak_if_radiative_eV": 1.79, "emission_width_at_300_K_eV": 0.76}}}, "DD-RSH-CAM": {"method": {"name": "DD-RSH-CAM supercell at one k-point, with the atoms relaxed from where r²SCAN left them after a search in PBEsol, and corrected for its size, with r²SCAN's changes of energy in a larger supercell of 144 atoms", "program": "Our DFT code, after the semilocal runs in VASP 6.6.1, with our own scripts for the search, the relaxations and the size correction", "known_error": "As it's run here, against 9 measured levels of interstitials (all in Si or Ge), this method was 0.23 eV off on average, or 20% of the gap (54% at worst), and mostly too high, where guessing mid-gap is 26% off. Any that it didn't find in the gap (2) count as at its edge. That missed our pass mark, since it lacked over a fifth of the levels. It gave no value for 1 more. The tests of the method as it's run here weren't blind: the calculation, and our rules for which values count, were refined after results on those cases had been seen, though nothing was fitted to them."}, "values": {"host_band_gap_eV": 6.53, "stable_charges": [4, 3, 2, 1, 0, -1, -2], "transition_levels": [{"charges": "+4/+3", "above_valence_band_eV": 2.93, "below_conduction_band_eV": 3.59}, {"charges": "+3/+2", "above_valence_band_eV": 3.99, "below_conduction_band_eV": 2.54}, {"charges": "+2/+1", "above_valence_band_eV": 4.85, "below_conduction_band_eV": 1.68}, {"charges": "+1/0", "above_valence_band_eV": 5.64, "below_conduction_band_eV": 0.89}, {"charges": "0/-1", "above_valence_band_eV": 5.66, "below_conduction_band_eV": 0.87}, {"charges": "-1/-2", "above_valence_band_eV": 6.1, "below_conduction_band_eV": 0.43}], "capture_of_a_carrier": {"charge_before": 4, "captures": "electron", "zero_phonon_line_eV": 3.59, "relaxation_energy_eV": 1.36, "mean_phonon_energy_meV": 73, "huang_rhys_factor": 18.6, "classical_barrier_to_nonradiative_capture_eV": 0.92, "emission_peak_if_radiative_eV": 2.24, "emission_width_at_300_K_eV": 0.79}}}}, "formation_energy_from_the_elements_in_mid_gap": {"about": "The guest comes from its element at 0 K, and any atom that it replaces returns to its own, so no compound limits their chemical potentials. The Fermi level is in the middle of HSE06's gap, and each method has its own lowest charge there. The elements have r²SCAN's structures and magnetic orders in each method, but for weak moments and moves worth under 0.05 eV, and any change that r²SCAN found in a larger supercell is added in each. Unless it's noted otherwise, the r²SCAN and rev-vdW-DF2 values are VASP's, shifted by our DFT code's difference from it on single points in r²SCAN. The HSE06 value comes from the same code and supercells as its levels, with no dispersion forces. The rev-vdW-DF2 value comes from single points in VASP on r²SCAN's structures and spins, at each charge within 0.5 eV of the lowest in r²SCAN. HSE06's and rev-vdW-DF2's formation energies haven't been checked against measurements. HSE06's value rests on elemental Ti, and a hybrid is poorly suited to a metal with partly filled d bands. The shift of VASP's values is 0.20 eV downwards.", "r²SCAN": {"program": "VASP, shifted towards our DFT code", "charge": 3, "energy_eV": -0.43}, "HSE06": {"program": "our DFT code", "charge": 3, "energy_eV": -0.62, "by_charge_with_fermi_level_at_valence_band_top_eV": {"+4": -11.15, "+3": -8.79, "+2": -5.62, "+1": -1.54, "0": 3.29, "−1": 8.16, "−2": 13.48}}, "rev-vdW-DF2": {"program": "VASP, shifted towards our DFT code", "charge": 3, "energy_eV": -0.1}, "agreement": {"on_the_sign": "too near zero to tell", "spread_eV": 0.52, "spread_as_percent_of_the_mean_size": 136}}, "explaining_quantities": {"about": "These are for the first supercell, and the charges that came out stable, except those whose energy is only an estimate. Each functional relaxes from the last one's structure, and stops once it's predicted to gain under 8 meV more (16 in r²SCAN, after its first step), so distances may be a few hundredths of an Å off its own minimum, or still the last one's. One k-point can split bonds that should be equal, by as much as 6% for a soft centre in a narrow gap, and so a splitting of that size doesn't show a real distortion. A guest's move off its site may be false too. Orbitals are Kohn–Sham ones at the supercell's one k-point, which misses the band edges, and count from that functional's own valence-band top with no correction for the cell's charge, so they aren't transition levels. The nearest atoms needn't all be bonded.", "host_band_edges_on_r²SCAN's_structure_with_the_mean_potentials_aligned": {"r²SCAN": {"valence_band_top_eV": 0.0, "conduction_band_bottom_eV": 4.29}, "HSE06": {"valence_band_top_eV": -0.7, "conduction_band_bottom_eV": 4.68}}, "host_static_permittivity_in_r²SCAN_principal_values": [15.5, 19.6, 21.4], "r²SCAN": {"moments_and_shares": "within VASP's atomic spheres", "by_charge": {"+4": {"nearest_atoms_Å": {"O": [1.84, 1.88, 1.89, 1.9, 1.97]}, "largest_move_of_a_host_atom_Å": 0.47, "the_cell's_moment_μB": 0, "highest_filled_orbital": {"eV": -0.19, "percent_on_the_guest": 0}, "lowest_empty_orbital": {"eV": 2.86, "percent_on_the_guest": 65}}, "+3": {"nearest_atoms_Å": {"O": [1.9, 1.91, 1.97, 1.99, 2.16]}, "largest_move_of_a_host_atom_Å": 0.36, "the_cell's_moment_μB": 1, "moment_on_the_guest_μB": 0.71, "highest_filled_orbital": {"eV": 1.8, "percent_on_the_guest": 67}, "lowest_empty_orbital": {"eV": 3.36, "percent_on_the_guest": 53}}, "+2": {"nearest_atoms_Å": {"O": [1.92, 1.94, 1.99, 2.02, 2.34]}, "largest_move_of_a_host_atom_Å": 0.31, "the_cell's_moment_μB": 0, "highest_filled_orbital": {"eV": 2.4, "percent_on_the_guest": 58}, "lowest_empty_orbital": {"eV": 3.82, "percent_on_the_guest": 66}}, "+1": {"nearest_atoms_Å": {"O": [2.01, 2.02, 2.02, 2.05, 2.39], "Zr": [2.5]}, "largest_move_of_a_host_atom_Å": 0.28, "the_cell's_moment_μB": 1, "moment_on_the_guest_μB": 0.64, "highest_filled_orbital": {"eV": 3.25, "percent_on_the_guest": 67}, "lowest_empty_orbital": {"eV": 4.31, "percent_on_the_guest": 22}}, "0": {"is_settled": false, "nearest_atoms_Å": {"O": [2.03, 2.04, 2.09, 2.11, 2.17], "Zr": [2.49]}, "largest_move_of_a_host_atom_Å": 0.29, "the_cell's_moment_μB": 2, "moment_on_the_guest_μB": 0.81, "highest_filled_orbital": {"eV": 3.57, "percent_on_the_guest": 38}, "lowest_empty_orbital": {"eV": 4.26, "percent_on_the_guest": 27}}, "-1": {"nearest_atoms_Å": {"O": [2.04, 2.08, 2.1, 2.15, 2.18], "Zr": [2.5]}, "largest_move_of_a_host_atom_Å": 0.3, "the_cell's_moment_μB": 1, "moment_on_the_guest_μB": 0.36, "highest_filled_orbital": {"eV": 3.63, "percent_on_the_guest": 32}, "lowest_empty_orbital": {"eV": 4.36, "percent_on_the_guest": 14}}, "-2": {"nearest_atoms_Å": {"O": [2.05, 2.08, 2.14, 2.15, 2.19], "Zr": [2.51]}, "largest_move_of_a_host_atom_Å": 0.32, "the_cell's_moment_μB": 0, "highest_filled_orbital": {"eV": 3.85, "percent_on_the_guest": 25}, "lowest_empty_orbital": {"eV": 4.48, "percent_on_the_guest": 1}}}}, "HSE06": {"moments_and_shares": "Hirshfeld's and Voronoi's, in our DFT code", "by_charge": {"+4": {"nearest_atoms_Å": {"O": [1.81, 1.86, 1.87, 1.88, 1.95]}, "largest_move_of_a_host_atom_Å": 0.48, "the_cell's_moment_μB": 0, "highest_filled_orbital": {"eV": -0.2, "percent_on_the_guest": 0}, "lowest_empty_orbital": {"eV": 4.18, "percent_on_the_guest": 50}}, "+3": {"nearest_atoms_Å": {"O": [1.89, 1.9, 1.96, 1.97, 2.17]}, "largest_move_of_a_host_atom_Å": 0.37, "the_cell's_moment_μB": 1, "moment_on_the_guest_μB": 0.69, "highest_filled_orbital": {"eV": 1.72, "percent_on_the_guest": 60}, "lowest_empty_orbital": {"eV": 4.66, "percent_on_the_guest": 37}}, "+2": {"nearest_atoms_Å": {"O": [1.92, 1.94, 1.98, 2.01, 2.37]}, "largest_move_of_a_host_atom_Å": 0.3, "the_cell's_moment_μB": 0, "highest_filled_orbital": {"eV": 2.67, "percent_on_the_guest": 52}, "lowest_empty_orbital": {"eV": 5.24, "percent_on_the_guest": 41}}, "+1": {"nearest_atoms_Å": {"O": [2.01, 2.02, 2.02, 2.04, 2.42], "Zr": [2.5]}, "largest_move_of_a_host_atom_Å": 0.27, "the_cell's_moment_μB": 1, "moment_on_the_guest_μB": 0.67, "highest_filled_orbital": {"eV": 3.5, "percent_on_the_guest": 61}, "lowest_empty_orbital": {"eV": 5.54, "percent_on_the_guest": 8}}, "0": {"nearest_atoms_Å": {"O": [2.03, 2.03, 2.08, 2.12, 2.16], "Zr": [2.49]}, "largest_move_of_a_host_atom_Å": 0.29, "the_cell's_moment_μB": 2, "moment_on_the_guest_μB": 0.79, "highest_filled_orbital": {"eV": 4.08, "percent_on_the_guest": 32}, "lowest_empty_orbital": {"eV": 5.46, "percent_on_the_guest": 17}}, "-1": {"nearest_atoms_Å": {"O": [2.04, 2.05, 2.1, 2.15, 2.18], "Zr": [2.5]}, "largest_move_of_a_host_atom_Å": 0.32, "the_cell's_moment_μB": 1, "moment_on_the_guest_μB": 0.37, "highest_filled_orbital": {"eV": 4.14, "percent_on_the_guest": 26}, "lowest_empty_orbital": {"eV": 5.53, "percent_on_the_guest": 9}}, "-2": {"nearest_atoms_Å": {"O": [2.05, 2.07, 2.13, 2.14, 2.19], "Zr": [2.5]}, "largest_move_of_a_host_atom_Å": 0.33, "the_cell's_moment_μB": 0, "highest_filled_orbital": {"eV": 4.43, "percent_on_the_guest": 21}, "lowest_empty_orbital": {"eV": 5.65, "percent_on_the_guest": 1}}}}, "DD-RSH-CAM": {"moments_and_shares": "Hirshfeld's and Voronoi's, in our DFT code", "by_charge": {"+4": {"nearest_atoms_Å": {"O": [1.8, 1.85, 1.88, 1.88, 1.94]}, "largest_move_of_a_host_atom_Å": 0.48, "the_cell's_moment_μB": 0, "highest_filled_orbital": {"eV": -0.19, "percent_on_the_guest": 0}, "lowest_empty_orbital": {"eV": 5.35, "percent_on_the_guest": 46}}, "+3": {"nearest_atoms_Å": {"O": [1.9, 1.9, 1.94, 1.96, 2.17]}, "largest_move_of_a_host_atom_Å": 0.38, "the_cell's_moment_μB": 1, "moment_on_the_guest_μB": 0.73, "highest_filled_orbital": {"eV": 1.54, "percent_on_the_guest": 60}, "lowest_empty_orbital": {"eV": 5.89, "percent_on_the_guest": 30}}, "+2": {"nearest_atoms_Å": {"O": [1.92, 1.94, 1.97, 2.0, 2.39]}, "largest_move_of_a_host_atom_Å": 0.3, "the_cell's_moment_μB": 0, "highest_filled_orbital": {"eV": 2.89, "percent_on_the_guest": 54}, "lowest_empty_orbital": {"eV": 6.46, "percent_on_the_guest": 26}}, "+1": {"nearest_atoms_Å": {"O": [2.0, 2.01, 2.02, 2.03, 2.45], "Zr": [2.5]}, "largest_move_of_a_host_atom_Å": 0.28, "the_cell's_moment_μB": 1, "moment_on_the_guest_μB": 0.74, "highest_filled_orbital": {"eV": 3.91, "percent_on_the_guest": 42}, "lowest_empty_orbital": {"eV": 6.61, "percent_on_the_guest": 4}}, "0": {"nearest_atoms_Å": {"O": [2.01, 2.02, 2.07, 2.12, 2.16], "Zr": [2.48]}, "largest_move_of_a_host_atom_Å": 0.28, "the_cell's_moment_μB": 2, "moment_on_the_guest_μB": 0.75, "highest_filled_orbital": {"eV": 4.55, "percent_on_the_guest": 28}, "lowest_empty_orbital": {"eV": 6.58, "percent_on_the_guest": 14}}, "-1": {"nearest_atoms_Å": {"O": [2.03, 2.04, 2.08, 2.14, 2.18], "Zr": [2.49]}, "largest_move_of_a_host_atom_Å": 0.33, "the_cell's_moment_μB": 1, "moment_on_the_guest_μB": 0.36, "highest_filled_orbital": {"eV": 4.58, "percent_on_the_guest": 24}, "lowest_empty_orbital": {"eV": 6.63, "percent_on_the_guest": 8}}, "-2": {"nearest_atoms_Å": {"O": [2.04, 2.06, 2.11, 2.14, 2.19], "Zr": [2.49]}, "largest_move_of_a_host_atom_Å": 0.35, "the_cell's_moment_μB": 0, "highest_filled_orbital": {"eV": 4.88, "percent_on_the_guest": 20}, "lowest_empty_orbital": {"eV": 6.72, "percent_on_the_guest": 1}}}}}, "structure": {"host": {"relaxed_in": "r²SCAN", "relaxed_by": "our DFT code", "cell": {"a": 5.133, "b": 5.204, "c": 5.312, "alpha": 89.89, "beta": 80.57, "gamma": 89.85}, "sites": [["Hf", "2i", 0.2229, 0.4587, 0.2084], ["Zr", "2i", 0.2246, 0.0427, 0.7095], ["O", "2i", 0.0505, 0.7554, 0.9784], ["O", "2i", 0.052, 0.7403, 0.4782], ["O", "2i", 0.4289, 0.167, 0.3435], ["O", "2i", 0.4318, 0.3345, 0.8447]], "starting_structure": "an ordered model of a disordered alloy, made by putting other elements into a structure from the Materials Project or the Crystallography Open Database and relaxing it with the learned potential PET-OMat"}, "defect_in_r²SCAN": {"supercell_vectors_Å": [[-6.006, 5.199, -5.218], [-6.042, -5.209, -5.214], [-3.35, 0.023, 10.493]], "the_16_nearest_atoms_from_the_guest_by_charge_Å": {"+4": [["O", -0.94, -1.4, -0.72], ["O", 1.68, -0.82, 0.2], ["O", -0.33, 1.02, -1.56], ["O", -0.44, -0.53, 1.77], ["O", 0.15, 1.77, 0.87], ["Hf", 1.62, 0.59, 1.97], ["Hf", -2.35, 0.08, -1.56], ["O", 2.52, 1.54, 0.07], ["O", 1.47, -1.09, -2.39], ["Zr", 0.91, -2.69, -1.06], ["O", -2.68, 1.46, -0.01], ["Zr", 0.97, 2.75, -0.99], ["Zr", -1.7, -2.24, 1.27], ["O", 0.08, -3.19, 0.89], ["O", -3.21, -1.01, 0.22], ["Hf", 3.12, 0.09, -1.47]], "+3": [["O", -0.24, -0.71, 1.75], ["O", -0.05, 0.88, -1.7], ["O", -0.71, -1.65, -0.83], ["O", 0.43, 1.74, 0.86], ["O", 1.9, -1.01, 0.08], ["Hf", 1.83, 0.36, 1.78], ["O", -2.29, 1.21, -0.06], ["Hf", -2.07, -0.17, -1.67], ["Zr", 1.2, 2.58, -1.09], ["Zr", -1.47, -2.43, 1.16], ["O", 2.75, 1.36, -0.05], ["Zr", 1.11, -2.78, -1.12], ["O", -3.0, -1.21, 0.12], ["O", 1.72, -1.26, -2.52], ["Zr", -1.37, 2.89, 1.16], ["O", 0.32, -3.36, 0.84]], "+2": [["O", 0.23, -0.78, -1.74], ["O", 0.02, 0.9, 1.72], ["O", -0.37, 1.76, -0.85], ["O", 0.62, -1.73, 0.85], ["O", -2.04, -1.16, -0.07], ["Zr", -1.79, 0.29, -1.73], ["Zr", 1.98, -0.18, 1.65], ["O", 2.37, 1.29, 0.07], ["O", -2.7, 1.36, 0.08], ["Hf", -1.2, 2.56, 1.1], ["Hf", 1.43, -2.45, -1.13], ["O", 2.94, -1.25, -0.12], ["Hf", -1.15, -2.79, 1.12], ["O", -1.73, -1.29, 2.52], ["Hf", 1.39, 2.87, -1.14], ["O", -0.35, -3.38, -0.83]], "+1": [["O", 0.12, 0.97, 1.76], ["O", -0.37, 1.78, -0.89], ["O", 0.16, -0.83, -1.84], ["O", 0.64, -1.77, 0.83], ["O", -2.06, -1.2, -0.13], ["Zr", -1.75, 0.27, -1.77], ["Zr", 1.96, -0.18, 1.61], ["O", 2.4, 1.3, 0.04], ["Hf", -1.17, 2.5, 1.04], ["Hf", 1.41, -2.41, -1.15], ["O", -2.74, 1.36, 0.02], ["Hf", -1.14, -2.8, 1.07], ["O", 2.97, -1.26, -0.16], ["O", -1.71, -1.29, 2.48], ["Hf", 1.4, 2.87, -1.17], ["O", -0.34, -3.41, -0.85]], "0, not settled": [["O", 0.44, 1.17, 1.6], ["O", 0.96, -1.69, 0.63], ["O", -0.05, 1.84, -1.01], ["O", 0.44, -0.66, -1.96], ["O", -1.82, -1.11, -0.37], ["Zr", -1.45, 0.43, -1.98], ["Zr", 2.23, 0.01, 1.34], ["O", -1.36, -1.12, 2.22], ["Hf", -0.89, 2.61, 0.83], ["O", -2.51, 1.53, -0.22], ["Hf", -0.85, -2.71, 0.85], ["Hf", 1.68, -2.24, -1.35], ["O", 2.84, 1.51, -0.15], ["Zr", -2.98, 0.02, 1.26], ["O", -0.06, -3.28, -1.06], ["O", 3.26, -1.1, -0.39]], "-1": [["O", 0.52, 1.22, 1.56], ["O", 1.02, -1.71, 0.59], ["O", -0.01, 1.81, -1.06], ["O", -1.78, -1.13, -0.45], ["O", 0.44, -0.67, -2.03], ["Zr", -1.43, 0.45, -2.0], ["Zr", 2.26, 0.03, 1.27], ["O", -1.27, -1.1, 2.12], ["Hf", -0.89, 2.54, 0.74], ["Hf", -0.81, -2.7, 0.78], ["O", -2.59, 1.59, -0.33], ["Zr", -2.88, 0.06, 1.16], ["Hf", 1.7, -2.21, -1.41], ["O", 2.87, 1.52, -0.21], ["Zr", -0.3, 0.48, 3.42], ["O", -0.02, -3.29, -1.12]], "-2": [["O", 0.53, 1.23, 1.56], ["O", 1.03, -1.69, 0.63], ["O", -1.78, -1.1, -0.43], ["O", -0.02, 1.86, -1.06], ["O", 0.37, -0.67, -2.05], ["Zr", -1.44, 0.48, -1.99], ["Zr", 2.27, 0.05, 1.25], ["O", -1.27, -1.07, 2.14], ["Hf", -0.89, 2.56, 0.75], ["Hf", -0.8, -2.67, 0.8], ["Hf", 1.7, -2.12, -1.35], ["O", -2.61, 1.62, -0.3], ["Zr", -2.88, 0.1, 1.18], ["O", 2.92, 1.59, -0.17], ["O", -0.02, -3.25, -1.09], ["Zr", -0.29, 0.5, 3.43]]}}}, "notes": {"on all the methods": ["Charges from +4 to −2 were calculated, in a supercell of 72 atoms whose images lie 9.5 Å apart. There, at one mean-value k-point, away from Γ, VASP relaxed 151 defect structures with PBEsol, and then, with r²SCAN, the best at each charge that the defect held. A relaxation stops, often at its first step in the second functional, once it is predicted to gain under 4 meV more in the first or 8 meV in the second (16 after its first step), and that gain is counted. One that runs out of steps may have up to 50 meV left. The size correction (after Kumagai and Oba) uses a static permittivity of 16 to 21 by axis. Of the structures in PBEsol, 76 began from random places, at charges of +4, +3, +2, +1, 0, −1 and −2, and seven of these came to no usable end. Where PBEsol left other forms near the best there, the lowest few were relaxed in r²SCAN too. Last, seven in PBEsol began from the best structure of a nearby charge. That stage found no clearly lower state that is counted. Since the first supercell's size can decide between close structures, two more of them, at charges of 0 and −2, were relaxed in r²SCAN in a larger one too. No clearly lower state came of that.", "Only its likeliest places and some random ones were calculated, so a lower one may have been missed.", "A guest that takes a host atom's site, and leaves that atom between the others, can count as this defect too, but the search often misses such forms. The values aren't compared with those of the two as separate defects, which may cost less.", "Only the nearest neighbours are listed, so longer bonds may be left out.", "Every value leaves out spin–orbit coupling, which in r²SCAN hardly changes the host's gap.", "The host was relaxed with its symmetry kept. On a coarser k-mesh that both codes took, VASP's gap with the supercell's PAW files differs from our DFT code's in HSE06 by −0.027 eV (−0.5%), and in DD-RSH-CAM by −0.047 eV (−0.7%). The conduction-band bottom is set by our DFT code's gap, so depths below it from VASP's cells would change by as much against VASP's own.", "DD-RSH-CAM's share of exact exchange comes from the electronic permittivity in r²SCAN, and wasn't made self-consistent. Fitted to the screening in the random-phase approximation on r²SCAN's bands, its inverse range is 1.49 Å⁻¹.", "The search can still miss a lower structure. In 91 settled defects of a random sample, twelve further random starting structures at each charge that they held lowered the least energy at some Fermi level by over 0.1 eV in 11, in r²SCAN's first supercell. The median of those falls was 0.4 eV (17% of the gap), and the largest 1.9 eV. Counting unstable charges too, 27 of 424 states fell by over 0.1 eV. This record's values include no such further random structures.", "To scale any error here, 0.1 eV is 1.9% of this crystal's gap in HSE06. The tests and other runs of ours that the methods' notes cite mostly used earlier builds of the programs."], "on r²SCAN": ["Aligned by the mean electrostatic potential, HSE06's valence-band top lies 0.70 eV below r²SCAN's, and its conduction-band bottom 0.39 eV above r²SCAN's, whose gap is 4.29 eV with the supercell's settings. Unless it is said below, a deep level stays put while those edges move, so its depth changes by that edge's shift.", "With r²SCAN, VASP also relaxed the states that are stable or nearly so in a larger supercell, of 144 atoms whose images lie 12.4 Å apart, and corrected them likewise. That changed their energies by −0.05 eV at +4, −0.01 eV at +3, 0.00 eV at +2, −0.02 eV at +1, −0.01 eV at 0, −0.02 eV at −1 and +0.02 eV at −2. The results include those changes, while the structures and the relaxation that follows a capture are the first cell's. Any other charge takes the change of the nearest one that was repeated. Counting from the valence-band top, the first cell alone gave (+4/+3) at 2.39 eV; (+3/+2) at 3.05 eV; (+2/+1) at 3.97 eV; (+1/0) at 4.57 eV; (0/−1) at 4.71 eV; (−1/−2) at 5.10 eV.", "At a charge of +4, it has 5 O at 1.84 to 1.97 Å. At a charge of +3, with one unpaired electron and 75% of the atoms' spin on one Ti, it has 5 O at 1.90 to 2.16 Å. At a charge of +2, it has 4 O at 1.92 to 2.02 Å. At a charge of +1, with one unpaired electron and 76% of the atoms' spin on one Ti, it has 5 O at 2.01 to 2.39 Å. At a charge of 0, with two unpaired electrons and 51% of the atoms' spin on one Ti, it has 5 O at 2.03 to 2.17 Å.", "From its element at 0 K, whatever else that would form, it costs 0.28 eV less.", "Of that relaxation, 0.30 eV is the correction for the cell's size, mostly for the ions' polarisation beyond it. The motion and its forces are only those within the cell. By the forces that set off that motion, the phonons' mean energy is 64 meV, and so the Huang–Rhys factor is 18. That makes the band 0.64 eV wide at half its height in the cold, and 0.70 eV at 300 K. The two states' parabolas cross 0.70 eV up, which is the classical barrier to capture without light. Any error in HSE06's gap passes into these energies. Stiff modes rule the phonons' mean energy, so the Huang–Rhys factor is a lower bound. This isn't the light of a transition within Ti's own d or f shells, which wasn't calculated. The electron is taken from its band's edge, though by this method it first traps itself in this crystal, by 0.17 eV, which would lower the zero-phonon line by as much. In our tests of an earlier version of this method in GaN, emission peaks were 0.15 to 0.9 eV too low, or 4 to 26% of its gap.", "Where Ti has a partly filled d or f shell, its levels are less sure, since r²SCAN misplaces such a shell. The spin isn't settled, since in the first supercell, with no unpaired electrons the charge of 0 lies only about 0.02 eV higher than with two. That near the conduction-band bottom, and at so high a charge, (−1/−2) may not lie in the gap at all, given the error of the correction for the cell's size.", "O₂ is taken as no richer than at 1000 K and 1 bar, and all else is at 0 K. With the Fermi level less than 2.74 eV above the valence-band top its energy is below zero, so it would form until it had pushed the Fermi level back.", "The size correction reaches 2.3 eV in the first supercell, so the energy at a charge of +4 is less sure. The level (−1/−2) lies inside r²SCAN's own conduction band, and would leave the gap if it moved with that edge to HSE06's. By this method, the last electron at a charge of −2 is bound hardly more deeply, if at all, than one that traps itself in the perfect crystal, which gains 0.17 eV with its self-interaction avoided. So it may belong or pass to the host, and that charge may not be stable. The charge 0 is stable by only 0.06 eV, which is within this method's error, so it may not be stable at all. Its structure at a charge of −1 and −2 isn't described here, and may differ by bonds that are broken or made. HSE06 often makes so wide a gap too narrow, by a few tenths of an eV or, in the widest, by over 2 eV, so levels may lie further from one edge or both than is given, and one just inside the true gap may be missed. The edges' error also passes into the formation energies of charged states, and of those with a shallow or localised carrier.", "The chemical potentials rest on energies at 0 K in r²SCAN, by our DFT code, of the elements, the host and any competing phases, each relaxed within its symmetry and searched for lower magnetic states in small cells. Those phases were picked from lists of known and predicted crystals by earlier calculations and learned potentials' estimates, so one may have been missed. Unmeasured cells that seem to be only the host with a little of the guest weren't counted."], "on HSE06": ["Our DFT code then relaxed the perfect cell and ten of the defect's structures in HSE06, on the same lattice. The perfect cell's atoms moved by up to 0.02 Å, which gained 0.10 eV, and the defect's structures were given the same moves beforehand. The valence-band top and the gap of 5.45 eV are HSE06's by our DFT code for the crystal's own cell, whose atoms were relaxed likewise, but on a k-mesh and with its symmetry kept. That widened the gap by 0.07 eV.", "At each structure's end our DFT code searched for a lower electronic state, with the net spin free. The atoms were held in that search, so it can miss a state that is lower only once they have moved. For the states that count it found none more than 0.03 eV lower.", "With r²SCAN, VASP also relaxed the states that are stable or nearly so in a larger supercell, of 144 atoms whose images lie 12.4 Å apart, and corrected them likewise. That changed their energies by −0.05 eV at +4, −0.01 eV at +3, 0.00 eV at +2, −0.02 eV at +1, −0.01 eV at 0, −0.02 eV at −1 and +0.02 eV at −2. HSE06 wasn't run in that cell, and its energies at those charges are given the same changes. Any other charge takes the change of the nearest one that was repeated.", "As the Fermi level rises through the gap, the defect's charge goes from +4 to +3, then +2, then +1, then 0, then −1, then −2. (+4/+3) lies 2.35 eV above the valence-band top and 3.10 eV below the conduction-band bottom. (+3/+2) lies 3.18 eV above the valence-band top and 2.27 eV below the conduction-band bottom. (+2/+1) lies 4.08 eV above the valence-band top and 1.37 eV below the conduction-band bottom. (+1/0) lies 4.82 eV above the valence-band top and 0.63 eV below the conduction-band bottom. (0/−1) lies 4.87 eV above the valence-band top and 0.57 eV below the conduction-band bottom. (−1/−2) lies 5.32 eV above the valence-band top and 0.13 eV below the conduction-band bottom.", "Counting from the valence-band top, the study from r²SCAN's energies, in HSE06's gap of 5.38 eV on r²SCAN's structure, has (+4/+3) at 2.43 eV; (+3/+2) at 3.06 eV; (+2/+1) at 3.94 eV; (+1/0) at 4.58 eV; (0/−1) at 4.70 eV; (−1/−2) at 5.13 eV.", "At a charge of +4, it has 5 O at 1.81 to 1.95 Å. At a charge of +3, with one unpaired electron and 70% of the atoms' spin on one Ti, it has 5 O at 1.89 to 2.17 Å. At a charge of +2, it has 4 O at 1.92 to 2.01 Å. At a charge of +1, with one unpaired electron and 67% of the atoms' spin on one Ti, it has 5 O at 2.01 to 2.42 Å. At a charge of 0, with two unpaired electrons and 40% of the atoms' spin on one Ti, it has 5 O at 2.03 to 2.16 Å.", "The defect's own relaxation in HSE06 gained 0.04 eV at +4, 0.02 eV at +3, 0.02 eV at +2, 0.02 eV at +1, 0.01 eV at 0, 0.02 eV at −1 and 0.02 eV at −2.", "At a charge of +4 the defect can capture an electron from the conduction-band bottom, which frees 3.10 eV. The atoms then move, by 3.8 amu^½ Å in mass-weighted distance, and give 1.31 eV to phonons, so the emission peaks at 1.79 eV. Of that relaxation, 0.33 eV is the correction for the cell's size, mostly for the ions' polarisation beyond it. The motion and its forces are only those within the cell. By the forces that set off that motion, the phonons' mean energy is 70 meV, and so the Huang–Rhys factor is 19. That makes the band 0.71 eV wide at half its height in the cold, and 0.76 eV at 300 K. The two states' parabolas cross 0.61 eV up, which is the classical barrier to capture without light. Any error in HSE06's gap passes into these energies. Stiff modes rule the phonons' mean energy, so the Huang–Rhys factor is a lower bound. This isn't the light of a transition within Ti's own d or f shells, which wasn't calculated. This hybrid's light, as it's calculated here, wasn't checked against measurement.", "Where Ti has a partly filled d or f shell, its levels are less sure, since its starting structures and spins come from semilocal functionals, and a hybrid too can misplace such a shell. That near the conduction-band bottom, and at so high a charge, (−1/−2) may not lie in the gap at all, given the error of the correction for the cell's size.", "The charge 0 is stable by only 0.02 eV, which is within this method's error, so it may not be stable at all. In the study in r²SCAN, the last electron at a charge of −2 is bound hardly more deeply, if at all, than one that traps itself in the perfect crystal, which gains 0.17 eV with its self-interaction avoided. So it may belong or pass to the host, and that charge may not be stable. HSE06 often makes so wide a gap too narrow, by a few tenths of an eV or, in the widest, by over 2 eV, so levels may lie further from one edge or both than is given, and one just inside the true gap may be missed."], "on DD-RSH-CAM": ["Our DFT code then relaxed the perfect cell and ten of the defect's structures in DD-RSH-CAM, on the same lattice. The perfect cell's atoms moved by up to 0.06 Å, which gained 0.20 eV, and the defect's structures were given the same moves beforehand. The valence-band top and the gap of 6.53 eV are DD-RSH-CAM's by our DFT code for the crystal's own cell, whose atoms were relaxed likewise, but on a k-mesh and with its symmetry kept. That widened the gap by 0.14 eV. DD-RSH-CAM's share of exact exchange falls from 100% at short range to 21% at long range, which is the inverse of the crystal's electronic permittivity, and is half way between at 0.3 Å. Where a band edge is made of d levels whose shell isn't full, DD-RSH-CAM's gap can be far too wide: by 1 to 3 eV in the monoxides from MnO to NiO (Liu et al., 2020, J. Phys.: Condens. Matter 32, 015502). In our tests it is 0.7 eV too wide in TiO₂, whose shell is empty, and in LiCoO₂, whose cobalt has no moment, it is 6.5 eV where HSE06 gives 4.2.", "At each structure's end our DFT code searched for a lower electronic state, with the net spin free. The atoms were held in that search, so it can miss a state that is lower only once they have moved. For the states that count it found none more than 0.03 eV lower.", "With r²SCAN, VASP also relaxed the states that are stable or nearly so in a larger supercell, of 144 atoms whose images lie 12.4 Å apart, and corrected them likewise. That changed their energies by −0.05 eV at +4, −0.01 eV at +3, 0.00 eV at +2, −0.02 eV at +1, −0.01 eV at 0, −0.02 eV at −1 and +0.02 eV at −2. DD-RSH-CAM wasn't run in that cell, and its energies at those charges are given the same changes. Any other charge takes the change of the nearest one that was repeated.", "As the Fermi level rises through the gap, the defect's charge goes from +4 to +3, then +2, then +1, then 0, then −1, then −2. (+4/+3) lies 2.93 eV above the valence-band top and 3.59 eV below the conduction-band bottom. (+3/+2) lies 3.99 eV above the valence-band top and 2.54 eV below the conduction-band bottom. (+2/+1) lies 4.85 eV above the valence-band top and 1.68 eV below the conduction-band bottom. (+1/0) lies 5.64 eV above the valence-band top and 0.89 eV below the conduction-band bottom. (0/−1) lies 5.66 eV above the valence-band top and 0.87 eV below the conduction-band bottom. (−1/−2) lies 6.10 eV above the valence-band top and 0.43 eV below the conduction-band bottom.", "Counting from the valence-band top, the study from r²SCAN's energies, in HSE06's gap of 5.4 eV, has (+4/+3) at 2.43 eV; (+3/+2) at 3.06 eV; (+2/+1) at 3.94 eV; (+1/0) at 4.58 eV; (0/−1) at 4.70 eV; (−1/−2) at 5.13 eV.", "At a charge of +4, it has 5 O at 1.80 to 1.94 Å. At a charge of +3, with one unpaired electron and 73% of the atoms' spin on one Ti, it has 5 O at 1.90 to 2.17 Å. At a charge of +2, it has 4 O at 1.92 to 2.00 Å. At a charge of +1, with one unpaired electron and 74% of the atoms' spin on one Ti, it has 4 O at 2.00 to 2.03 Å. At a charge of 0, with two unpaired electrons and 54% of the atoms' spin on one Ti and one Zr, it has 5 O at 2.01 to 2.16 Å.", "The defect's own relaxation in DD-RSH-CAM gained 0.15 eV at +4, 0.07 eV at +3, 0.06 eV at +2, 0.06 eV at +1, 0.05 eV at 0, 0.07 eV at −1 and 0.07 eV at −2.", "At a charge of +4 the defect can capture an electron from the conduction-band bottom, which frees 3.59 eV. The atoms then move, by 3.7 amu^½ Å in mass-weighted distance, and give 1.36 eV to phonons, so the emission peaks at 2.24 eV. Of that relaxation, 0.34 eV is the correction for the cell's size, mostly for the ions' polarisation beyond it. The motion and its forces are only those within the cell. By the forces that set off that motion, the phonons' mean energy is 73 meV, and so the Huang–Rhys factor is 19. That makes the band 0.74 eV wide at half its height in the cold, and 0.79 eV at 300 K. The two states' parabolas cross 0.92 eV up, which is the classical barrier to capture without light. Any error in DD-RSH-CAM's gap passes into these energies. Stiff modes rule the phonons' mean energy, so the Huang–Rhys factor is a lower bound. This isn't the light of a transition within Ti's own d or f shells, which wasn't calculated. This hybrid's light, as it's calculated here, wasn't checked against measurement.", "Where Ti has a partly filled d or f shell, its levels are less sure, since its starting structures and spins come from semilocal functionals, and a hybrid too can misplace such a shell.", "The charge 0 is stable by only 0.01 eV, which is within this method's error, so it may not be stable at all. In the study in r²SCAN, the last electron at a charge of −2 is bound hardly more deeply, if at all, than one that traps itself in the perfect crystal, which gains 0.17 eV with its self-interaction avoided. So it may belong or pass to the host, and that charge may not be stable."]}, "run_times": ["HSE06 single point, with a search for lower states, in our DFT code, 2 runs (72 to 73 atoms): 518 to 2,033 s each on 8 vCPUs (AMD EPYC, Intel Xeon).", "HSE06 relaxation, with a search for lower states, in our DFT code, 11 runs (72 to 73 atoms): 307 to 3,142 s each on 8 vCPUs (AMD EPYC, Intel Xeon).", "HSE06 band edges of the host in our DFT code (12 atoms): 26 s on 16 vCPUs (AMD EPYC).", "HSE06 relaxation of the host's own cell in our DFT code (12 atoms): 180 s on 8 vCPUs (Intel Xeon).", "HSE06 band edges of the host in our DFT code (12 atoms): 40 s on 8 vCPUs (AMD EPYC).", "DD-RSH-CAM single point, with a search for lower states, in our DFT code, 2 runs (72 to 73 atoms): 738 to 5,256 s each on 8 vCPUs (AMD EPYC, Intel Xeon).", "DD-RSH-CAM relaxation, with a search for lower states, in our DFT code, 11 runs (72 to 73 atoms): 609 to 5,112 s each on 8 vCPUs (AMD EPYC, Intel Xeon).", "DD-RSH-CAM band edges of the host in our DFT code (12 atoms): 32 s on 16 vCPUs (AMD EPYC).", "DD-RSH-CAM relaxation of the host's own cell in our DFT code (12 atoms): 278 s on 8 vCPUs (Intel Xeon).", "DD-RSH-CAM band edges of the host in our DFT code (12 atoms): 132 s on 8 vCPUs (AMD EPYC).", "HSE06 single point of a reference in our DFT code (2 atoms): 37 s on 8 vCPUs (AMD EPYC).", "r²SCAN single point, with a search for lower states, in our DFT code, 8 runs (72 to 73 atoms): 38 to 279 s each on 8 vCPUs (AMD EPYC, Intel Xeon).", "r²SCAN single point of a reference in our DFT code (2 atoms): 6 s on 8 vCPUs (AMD EPYC).", "G₀W₀ of the host in our DFT code (12 atoms): 14 s on 16 vCPUs (AMD EPYC).", "G₀W₀ of a doped supercell in our DFT code, 3 runs (73 atoms): 51 to 217 s each on 16 vCPUs (AMD EPYC, Intel Xeon)."]}